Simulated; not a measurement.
{"formula": "CsCuH2F8", "space_group": "C2/m", "property": "refractive index and optical absorption", "method": {"name": "r²SCAN by independent particles, moved to HSE06's gap, without excitons, local fields, phonons or spin–orbit coupling", "program": "dft"}, "notes": ["The onsets share the error of HSE06's gap. In our one test on a compound with trivalent Cu, Ag or Au, the mixed-valent AgO, HSE06's gap was a few tenths of an eV narrower than the measured one, though it often overstates other metals' gaps between d levels.", "Coordinates of k are in the reciprocal axes of the conventional cell.", "The remaining notes are on the crystal's structure and ground state.", "In our tests on oxides and fluorides of Cu or Ag that is beyond divalent, the gap in r²SCAN was typically 45 to 65% narrower than HSE06's, which may itself be too wide."], "caution": "Some of these results are doubtful; see the notes after them.", "values": {"refractive_index_at_long_wavelengths": 1.72, "electronic_permittivity": 2.96, "refractive_index_at_589_nm": 1.86, "refractive_index_at_589_nm_by_polarisation": {"along b": 1.83, "at 9° from c": 1.84, "nearly perpendicular to the bc plane": 1.9}, "birefringence_at_long_wavelengths": 0.037, "birefringence_at_589_nm": 0.064, "abbe_number": null, "onset_of_direct_absorption_at_1_per_μm_eV": 2.85, "onset_above_band_gap_eV": 0.2, "onset_of_direct_absorption_at_10_per_μm_eV": 3.0, "direct_absorption_at_589_nm_per_μm": 0, "efficiency_of_an_ideal_solar_cell_0.5_μm_thick_by_direct_absorption_percent": 6.8}, "structure": {"cell": {"a": 8.517, "b": 5.449, "c": 8.158, "beta": 103.73}, "sites": [["Cs", "2a", 0, 0, 0], ["Cu", "2c", 0, 0, 0.5], ["H", "4i", 0.291, 0, 0.7406], ["F", "4i", 0.2134, 0, 0.5452], ["F", "4i", 0.3274, 0, 0.8608], ["F", "8j", -0.007, 0.2267, 0.3449]], "relaxed_in": "r²SCAN", "starting_structure": "a calculated one from the Alexandria database"}, "ground_state": {"method": "r²SCAN", "program": "dft", "energy_above_hull_meV_per_atom": 56, "magnetic_order": "none"}, "notes_on_the_results": {"notes": ["The shift to HSE06's gap, of 1.53 eV, is probably set by d or f levels. It would then be false for the other transitions, and this spectrum far from the real one.", "Every transition is moved up by 1.53 eV, which makes the least direct gap 2.67 eV, as in HSE06. The band gap in HSE06 is 2.65 eV, and without phonons nothing is absorbed between the two.", "The transition across r²SCAN's least direct gap, at the zone-boundary point k = (1, 0, −0.5), is forbidden or nearly so: its Kane energy 2|p|²/m is under 0.01 eV. The first transition at that point whose mean Kane energy is 1 eV or more lies 2.66 eV higher.", "Some polarisation reaches 1 per μm at 2.78 eV, and at 3.02 eV all of them do, a spread of 0.24 eV. The first polarisation lies along b and the last at 4° from c, 90° apart.", "Up to 10 eV, the mean ε₂, smoothed by 0.1 eV, has peaks of 4.1 at 3.4 eV and 10 at 5.6 eV.", "The mean index rises by 0.1699 from 656 to 486 nm, for an Abbe number of 5.1, which doesn't count, since the crystal absorbs at or near those wavelengths.", "Sunlight (AM1.5G) offers 4.5 mA/cm² above the band gap of 2.65 eV, of which a film 500 nm thick on a mirror, with no reflection at its front, absorbs 3.2. With only the radiative loss of a perfect absorber with that gap, a film's efficiency would be 6.8%. That is as uncertain as the absorption near the edge.", "The shift exceeds the gap that it corrects, so the strength of the absorption near the edge is uncertain.", "If this gap lies between the filled and the empty d levels of Cu, HSE06 may overstate it, since in pyrite it sets such levels over 1 eV farther apart than GW does (Zhang and Jiang, 2021, Front. Chem. 9, 747972). The onsets would then be too high, and the index too low.", "In hindsight, the test on AgO probably shows no error of HSE06's."], "on_the_method": {"known_error": "In our test on pyrite, in which so large a shift was set by d levels, this method put the edge of absorption over 1 eV too high."}}, "run_times": {"this_property": ["HSE06 single point with band energies (12 atoms, 100 k-points, bands at 3 k-points): 11 s on 16 vCPUs (AMD EPYC).", "r²SCAN single point with independent-particle optics (12 atoms, 96 k-points, 48-point k-mesh for the optics, 82 bands, k·p interpolation between the k-points): 49 s on 4 vCPUs (Intel Xeon).", "r²SCAN single point with independent-particle optics (12 atoms, 96 k-points, 1 k-point for the optics, 17 empty bands): 19 s on 4 vCPUs (Intel Xeon).", "Together these used 7.5 vCPU-minutes."]}}